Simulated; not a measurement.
{"material": "WP₂ on GaN(000-1)", "family": "contacts to nitride semiconductors", "design": {"semiconductor": "GaN", "face": "(000-1)", "contact": "WP2"}, "name": "WP₂ on GaN(000-1)", "semiconductor": "GaN", "semiconductor_face": "(000-1)", "contact": "WP2", "contact_structure": "relaxed from COD 1537273", "contact_space_group": "Cmc2_1", "spin": "none, so any magnetic order is left out", "terminating_element": null, "segregated_element": null, "method": "Periodic cells of alternating semiconductor and contact, each with two interfaces and its own orientation of the contact, which takes the strain. The learned potential PET-MAD chose each cell's endings and arrangement. Our DFT code then relaxed all but the semiconductor's middle in r²SCAN (PAW, 480 eV). A barrier joins r²SCAN's Fermi level to the bulk's HSE06 band edges through the electrostatic potential in that middle, with spin–orbit coupling in the valence edge. It is the named face's, and the interface energy is the mean of that face's and the opposite one's. The interface energy is against the bulk semiconductor and the strained contact, whose strain energy is the learned potential's, at the chemical potentials given, which are in the middle of any range that is left free, and against the pure element for any added atoms. That with no reservoir has each cell at the potentials that favour it least, of those that the two crystals allow. A relaxation has settled once its forces are under 0.12 eV/Å and the next step promises under 0.03 eV, or once they are under 0.35 eV/Å and two steps have gained under 0.03 eV.", "check_against_measurements": {"summary": "This method failed its comparison with measurements on such contacts. Against published electron barriers of 13 contacts on GaN and AlN, it was 1.16 eV off (root mean square), though studies of n-type and p-type layers differ by more than that among themselves. Within one study, the difference between two contacts was 1.00 eV off, which is worse than the 0.42 eV of predicting none. AlGaN₂, BN, most compounds and interface energies are unchecked. That comparison came before the search was made to favour stoichiometric faces, and a rerun of most of its cases was still worse than predicting none. The calculated gaps of GaN and AlN are 3.15 and 5.61 eV, against a measured 3.43 (Liu et al., MRS Proceedings) and 6.02 (Physical Review B 82, 075208, 2010). So these values are this method's, and aren't known to be a real contact's.", "properties": {}}, "notes": ["with one cell, the barrier is that of the arrangement found, and another search could give a different one", "on this polar face the barrier is rough, as the potential's slope in the semiconductor's middle is followed in a straight line to the face", "every interface is clean and at 0 K; the search lets the outer 3 to 4 Å of each crystal mix, which for a reactive metal can take up most or all of the contact, as that may be only 11 Å thick", "the search is short and can miss the lowest arrangement, and the barriers have no image lowering or band bending", "the k-mesh is shifted to leave out the zone's centre, so states at a band's very edge aren't sampled; a negative barrier means that the Fermi level lies in the band, and its size is rough", "VASP supplied the band edges' small steps from the k-mesh to the true extrema, and the spin–orbit shift", "in choosing the cells, any more or less N than a stoichiometric face has was priced at whichever end of the semiconductor's range of chemical potentials favours it least", "the search could add or remove outer atoms, so the element that meets the contact needn't be the one that usually ends this face"], "electron_barrier_eV": 0.69, "hole_barrier_eV": 2.47, "hse06_band_gap_eV": 3.15, "interface_energy_J_per_m2": 1.99, "interface_energy_with_no_reservoir_J_per_m2": 2.06, "values_are": "means over the cells", "cells_without_a_result": 0, "barrier_standard_error_eV": 0.27, "barrier_standard_error_is": "from the 0.27 eV by which such a contact's cells usually scatter", "chemical_potentials_against_the_elements_eV": {"Ga": -0.65, "N": -0.65, "W": -0.61, "P": -0.3}, "cells": [{"contact_face": "(001)", "contact_strains_percent": [0.2, -1.1], "area_angstrom2": 70.4, "formula": "Ga72N72P52W25", "electron_barrier_eV": 0.69, "hole_barrier_eV": 2.47, "interface_energy_J_per_m2": 1.99, "rough_electron_barrier_at_the_opposite_face_eV": 0.72, "k_mesh": [4, 2, 1], "largest_force_eV_per_angstrom": 0.171, "relaxation_settled": true, "thickest_mixed_layer_angstrom": 0.0, "contact_atoms": 77, "contact_atoms_over_3.6_angstrom_from_the_semiconductors": 56, "structure_from_the_learned_potential": {"lattice_angstrom": [[6.377, 0.0, 0.0], [0.0, 11.045, 0.0], [-1.795, 3.437, 40.084]], "species": ["P", "P", "P", "P", "W", "W", "W", "W", "P", "P", "P", "W", "P", "P", "P", "P", "P", "Ga", "Ga", "Ga", "Ga", "Ga", "Ga", "Ga", "Ga", "N", "N", "N", "N", "N", "N", "N", "N", "Ga", "Ga", "Ga", "Ga", "Ga", "Ga", "Ga", "Ga", "N", "N", "N", "N", "N", "N", "N", "N", "Ga", "Ga", "Ga", "Ga", "Ga", "Ga", "Ga", "Ga", "N", "N", "N", "N", "N", "N", "N", "N", "Ga", "Ga", "Ga", "Ga", "Ga", "Ga", "Ga", "Ga", "N", "N", "N", "N", "N", "N", "N", "N", "Ga", "Ga", "Ga", "Ga", "Ga", "Ga", "Ga", "Ga", "N", "N", "N", "N", "N", "N", "N", "N", "Ga", "Ga", "Ga", "Ga", "Ga", "Ga", "Ga", "Ga", "N", "N", "N", "N", "N", "N", "N", "N", "Ga", "Ga", "Ga", "Ga", "Ga", "Ga", "Ga", "Ga", "N", "N", "N", "N", "N", "N", "N", "N", "Ga", "Ga", "Ga", "Ga", "Ga", "Ga", "Ga", "Ga", "N", "N", "N", "N", "N", "N", "N", "N", "Ga", "Ga", "Ga", "Ga", "Ga", "Ga", "Ga", "Ga", "N", "N", "N", "N", "N", "N", "N", "N", "P", "P", "P", "P", "W", "W", "W", "W", "P", "P", "P", "P", "P", "P", "P", "P", "W", "W", "W", "W", "P", "P", "P", "P", "P", "P", "P", "P", "W", "W", "W", "W", "P", "P", "P", "P", "P", "P", "P", "P", "W", "W", "W", "W", "P", "P", "P", "P", "P", "P", "P", "P", "W", "W", "W", "W", "P", "P", "P", "P"], "cartesian_positions_angstrom": [[5.747, 9.391, -15.467], [2.65, 9.347, -15.331], [0.957, 3.777, -15.154], [4.204, 3.775, -15.113], [5.738, 5.632, -14.857], [2.5, 5.606, -14.81], [1.068, 0.079, -14.772], [4.332, 0.094, -14.717], [5.732, 7.854, -13.959], [0.699, 2.233, -13.531], [4.798, 2.235, -13.463], [1.594, 8.527, -13.36], [0.943, 6.054, -12.992], [4.043, 5.702, -12.95], [2.738, 10.682, -12.932], [6.139, 10.423, -12.897], [3.899, 7.875, -12.71], [4.725, 2.725, -10.866], [1.627, 8.318, -10.72], [0.138, 5.569, -10.703], [1.511, 2.722, -10.811], [6.325, 10.997, -10.642], [3.123, 11.033, -10.638], [3.31, 5.514, -10.625], [4.754, 8.293, -10.555], [6.323, 3.681, -10.23], [3.134, 3.625, -10.206], [4.733, 0.935, -10.104], [1.523, 0.939, -10.072], [1.719, 6.453, -10.014], [4.903, 6.418, -9.993], [6.37, 9.172, -9.974], [3.174, 9.238, -9.926], [6.36, 3.683, -8.161], [4.761, 0.923, -8.109], [3.172, 3.66, -8.148], [1.566, 0.925, -8.089], [1.639, 6.45, -8.063], [6.378, 9.186, -8.035], [4.829, 6.432, -8.042], [3.178, 9.209, -8.01], [1.573, 2.772, -7.515], [4.775, 2.769, -7.521], [3.222, 5.488, -7.484], [6.353, 0.005, -7.472], [0.044, 5.497, -7.474], [3.169, 0.028, -7.457], [4.779, 8.271, -7.424], [1.592, 8.273, -7.414], [0.015, 5.51, -5.504], [1.594, 8.279, -5.47], [-0.008, 0.005, -5.501], [1.588, 2.766, -5.524], [3.2, 5.508, -5.508], [4.784, 8.279, -5.474], [3.183, 0.013, -5.493], [4.781, 2.765, -5.527], [4.792, 6.43, -4.878], [6.376, 9.21, -4.868], [4.779, 0.93, -4.882], [6.373, 3.673, -4.886], [1.606, 6.43, -4.875], [3.189, 9.212, -4.87], [1.585, 0.929, -4.884], [3.186, 3.671, -4.889], [4.783, 6.443, -2.917], [6.377, 9.204, -2.917], [4.783, 0.92, -2.917], [6.377, 3.682, -2.917], [1.594, 6.443, -2.917], [3.188, 9.204, -2.917], [1.594, 0.92, -2.917], [3.188, 3.682, -2.917], [0.0, 5.522, -2.277], [1.594, 8.284, -2.277], [0.0, 0.0, -2.277], [1.594, 2.761, -2.277], [3.188, 5.522, -2.277], [4.783, 8.284, -2.277], [3.188, 0.0, -2.277], [4.783, 2.761, -2.277], [0.0, 5.522, -0.32], [1.594, 8.284, -0.32], [0.0, 0.0, -0.32], [1.594, 2.761, -0.32], [3.188, 5.522, -0.32], [4.783, 8.284, -0.32], [3.188, 0.0, -0.32], [4.783, 2.761, -0.32], [4.783, 6.443, 0.32], [6.377, 9.204, 0.32], [4.783, 0.92, 0.32], [6.377, 3.682, 0.32], [1.594, 6.443, 0.32], [3.188, 9.204, 0.32], [1.594, 0.92, 0.32], [3.188, 3.682, 0.32], [4.783, 6.443, 2.277], [6.377, 9.204, 2.277], [4.783, 0.92, 2.277], [6.377, 3.682, 2.277], [1.594, 6.443, 2.277], [3.188, 9.204, 2.277], [1.594, 0.92, 2.277], [3.188, 3.682, 2.277], [0.0, 5.522, 2.917], [1.594, 8.284, 2.917], [0.0, 0.0, 2.917], [1.594, 2.761, 2.917], [3.188, 5.522, 2.917], [4.783, 8.284, 2.917], [3.188, 0.0, 2.917], [4.783, 2.761, 2.917], [-0.007, 5.528, 4.854], [1.584, 8.285, 4.862], [0.009, 0.005, 4.854], [1.606, 2.763, 4.862], [3.181, 5.527, 4.854], [4.773, 8.285, 4.862], [3.198, 0.005, 4.854], [4.795, 2.763, 4.862], [4.772, 6.441, 5.52], [6.364, 9.212, 5.51], [4.794, 0.918, 5.52], [6.39, 3.69, 5.51], [1.583, 6.441, 5.52], [3.176, 9.212, 5.51], [1.606, 0.918, 5.52], [3.202, 3.69, 5.51], [6.348, 9.229, 7.441], [0.03, 3.707, 7.441], [3.16, 9.229, 7.441], [3.218, 3.707, 7.441], [4.743, 6.428, 7.458], [4.823, 0.906, 7.459], [1.555, 6.428, 7.458], [1.635, 0.906, 7.459], [1.633, 2.764, 8.065], [4.821, 2.764, 8.065], [1.556, 8.287, 8.065], [4.744, 8.287, 8.065], [3.141, 5.527, 8.162], [6.329, 5.527, 8.162], [0.047, 0.004, 8.162], [3.236, 0.004, 8.162], [1.447, 8.24, 9.964], [4.931, 2.718, 9.963], [1.743, 2.718, 9.963], [4.635, 8.24, 9.964], [3.078, 5.581, 10.136], [6.266, 5.581, 10.136], [3.3, 0.058, 10.137], [0.112, 0.058, 10.137], [3.339, 3.684, 10.645], [0.151, 3.684, 10.646], [6.228, 9.205, 10.647], [3.04, 9.205, 10.648], [4.929, 0.959, 10.79], [1.741, 0.959, 10.79], [4.636, 6.482, 10.791], [1.448, 6.482, 10.792], [3.569, 3.197, 12.295], [0.381, 3.197, 12.295], [2.81, 8.719, 12.297], [5.999, 8.719, 12.297], [5.26, 1.498, 12.912], [2.071, 1.498, 12.912], [1.118, 7.019, 12.915], [4.307, 7.019, 12.914], [2.47, 10.264, 13.775], [3.904, 4.742, 13.776], [5.658, 10.264, 13.775], [0.716, 4.742, 13.776], [3.785, 1.739, 14.739], [0.596, 1.739, 14.739], [2.588, 7.26, 14.744], [5.776, 7.26, 14.744], [5.482, 3.574, 15.344], [2.294, 3.574, 15.344], [0.894, 9.094, 15.343], [4.083, 9.094, 15.343], [3.949, 0.312, 16.352], [0.76, 0.312, 16.353], [5.615, 5.839, 16.363], [2.427, 5.839, 16.363], [3.934, 3.308, 17.243], [0.745, 3.308, 17.242], [5.631, 8.825, 17.244], [2.444, 8.825, 17.243], [4.021, 7.018, 17.862], [0.833, 7.02, 17.858], [5.542, 1.498, 17.84], [2.354, 1.498, 17.84], [3.981, 4.745, 18.858], [0.792, 4.747, 18.854], [5.582, 10.26, 18.855], [2.397, 10.26, 18.853], [3.968, 1.765, 19.739], [0.781, 1.763, 19.738], [5.594, 7.271, 19.77], [2.406, 7.27, 19.771], [3.988, 9.075, 20.356], [0.802, 9.071, 20.349], [5.581, 3.573, 20.35], [2.381, 3.571, 20.35], [3.977, 0.313, 21.334], [0.783, 0.303, 21.321], [5.597, 5.852, 21.407], [2.39, 5.85, 21.405], [3.99, 3.32, 22.231], [0.803, 3.34, 22.266], [5.581, 8.789, 22.274], [2.378, 8.786, 22.29], [3.988, 6.996, 22.934], [0.804, 6.986, 22.965], [5.591, 1.521, 22.79], [2.36, 1.512, 22.782], [4.05, 4.74, 23.853], [0.894, 4.748, 23.921], [5.568, 10.299, 23.807], [2.311, 10.292, 23.826]]}, "structure_relaxed_in_r2scan": {"lattice_angstrom": [[6.377, 0.0, 0.0], [0.0, 11.045, 0.0], [-1.883, 3.446, 40.099]], "species": ["P", "P", "P", "P", "W", "W", "W", "W", "P", "P", "P", "W", "P", "P", "P", "P", "P", "Ga", "Ga", "Ga", "Ga", "Ga", "Ga", "Ga", "Ga", "N", "N", "N", "N", "N", "N", "N", "N", "Ga", "Ga", "Ga", "Ga", "Ga", "Ga", "Ga", "Ga", "N", "N", "N", "N", "N", "N", "N", "N", "Ga", "Ga", "Ga", "Ga", "Ga", "Ga", "Ga", "Ga", "N", "N", "N", "N", "N", "N", "N", "N", "Ga", "Ga", "Ga", "Ga", "Ga", "Ga", "Ga", "Ga", "N", "N", "N", "N", "N", "N", "N", "N", "Ga", "Ga", "Ga", "Ga", "Ga", "Ga", "Ga", "Ga", "N", "N", "N", "N", "N", "N", "N", "N", "Ga", "Ga", "Ga", "Ga", "Ga", "Ga", "Ga", "Ga", "N", "N", "N", "N", "N", "N", "N", "N", "Ga", "Ga", "Ga", "Ga", "Ga", "Ga", "Ga", "Ga", "N", "N", "N", "N", "N", "N", "N", "N", "Ga", "Ga", "Ga", "Ga", "Ga", "Ga", "Ga", "Ga", "N", "N", "N", "N", "N", "N", "N", "N", "Ga", "Ga", "Ga", "Ga", "Ga", "Ga", "Ga", "Ga", "N", "N", "N", "N", "N", "N", "N", "N", "P", "P", "P", "P", "W", "W", "W", "W", "P", "P", "P", "P", "P", "P", "P", "P", "W", "W", "W", "W", "P", "P", "P", "P", "P", "P", "P", "P", "W", "W", "W", "W", "P", "P", "P", "P", "P", "P", "P", "P", "W", "W", "W", "W", "P", "P", "P", "P", "P", "P", "P", "P", "W", "W", "W", "W", "P", "P", "P", "P"], "cartesian_positions_angstrom": [[5.862, 9.419, -15.438], [2.758, 9.354, -15.334], [1.047, 3.837, -15.154], [4.273, 3.829, -15.069], [5.784, 5.687, -14.85], [2.579, 5.662, -14.755], [1.187, 0.087, -14.746], [4.391, 0.091, -14.69], [5.7, 7.897, -13.961], [0.808, 2.275, -13.532], [4.858, 2.252, -13.46], [1.606, 8.505, -13.416], [1.004, 6.078, -12.961], [4.118, 5.658, -12.892], [2.799, 10.63, -12.921], [6.16, 10.467, -12.933], [3.902, 7.871, -12.716], [4.727, 2.732, -10.896], [1.621, 8.318, -10.772], [0.138, 5.575, -10.715], [1.503, 2.727, -10.862], [6.311, 11.003, -10.668], [3.115, 11.036, -10.651], [3.302, 5.506, -10.64], [4.742, 8.3, -10.56], [6.324, 3.69, -10.209], [3.133, 3.622, -10.191], [4.727, 0.94, -10.096], [1.512, 0.945, -10.076], [1.719, 6.458, -9.998], [4.897, 6.428, -9.982], [6.365, 9.179, -9.987], [3.158, 9.238, -9.925], [6.36, 3.685, -8.184], [4.757, 0.928, -8.128], [3.17, 3.658, -8.171], [1.559, 0.932, -8.113], [1.638, 6.453, -8.075], [6.374, 9.189, -8.059], [4.827, 6.436, -8.052], [3.168, 9.211, -8.026], [1.571, 2.775, -7.504], [4.774, 2.772, -7.511], [3.221, 5.489, -7.472], [6.35, 0.008, -7.466], [0.041, 5.499, -7.464], [3.163, 0.032, -7.452], [4.774, 8.278, -7.416], [1.584, 8.277, -7.404], [0.014, 5.51, -5.512], [1.59, 8.282, -5.476], [-0.011, 0.008, -5.511], [1.585, 2.769, -5.533], [3.199, 5.508, -5.516], [4.781, 8.283, -5.482], [3.179, 0.017, -5.503], [4.779, 2.768, -5.537], [4.791, 6.433, -4.869], [6.373, 9.213, -4.858], [4.777, 0.932, -4.874], [6.371, 3.675, -4.875], [1.605, 6.433, -4.865], [3.186, 9.216, -4.86], [1.582, 0.932, -4.874], [3.184, 3.672, -4.878], [4.783, 6.443, -2.917], [6.377, 9.204, -2.917], [4.783, 0.92, -2.917], [6.377, 3.682, -2.917], [1.594, 6.443, -2.917], [3.188, 9.204, -2.917], [1.594, 0.92, -2.917], [3.188, 3.682, -2.917], [0.0, 5.522, -2.277], [1.594, 8.284, -2.277], [0.0, 0.0, -2.277], [1.594, 2.761, -2.277], [3.188, 5.522, -2.277], [4.783, 8.284, -2.277], [3.188, 0.0, -2.277], [4.783, 2.761, -2.277], [0.0, 5.522, -0.32], [1.594, 8.284, -0.32], [0.0, 0.0, -0.32], [1.594, 2.761, -0.32], [3.188, 5.522, -0.32], [4.783, 8.284, -0.32], [3.188, 0.0, -0.32], [4.783, 2.761, -0.32], [4.783, 6.443, 0.32], [6.377, 9.204, 0.32], [4.783, 0.92, 0.32], [6.377, 3.682, 0.32], [1.594, 6.443, 0.32], [3.188, 9.204, 0.32], [1.594, 0.92, 0.32], [3.188, 3.682, 0.32], [4.783, 6.443, 2.277], [6.377, 9.204, 2.277], [4.783, 0.92, 2.277], [6.377, 3.682, 2.277], [1.594, 6.443, 2.277], [3.188, 9.204, 2.277], [1.594, 0.92, 2.277], [3.188, 3.682, 2.277], [0.0, 5.522, 2.917], [1.594, 8.284, 2.917], [0.0, 0.0, 2.917], [1.594, 2.761, 2.917], [3.188, 5.522, 2.917], [4.783, 8.284, 2.917], [3.188, 0.0, 2.917], [4.783, 2.761, 2.917], [-0.008, 5.525, 4.867], [1.581, 8.282, 4.874], [0.009, 0.002, 4.867], [1.609, 2.759, 4.874], [3.18, 5.525, 4.867], [4.769, 8.282, 4.874], [3.198, 0.002, 4.867], [4.797, 2.759, 4.874], [4.772, 6.438, 5.513], [6.361, 9.209, 5.501], [4.795, 0.916, 5.512], [6.394, 3.686, 5.5], [1.583, 6.438, 5.513], [3.173, 9.209, 5.501], [1.606, 0.916, 5.512], [3.205, 3.686, 5.5], [6.341, 9.222, 7.45], [0.039, 3.7, 7.45], [3.152, 9.222, 7.45], [3.227, 3.7, 7.45], [4.743, 6.42, 7.472], [4.825, 0.897, 7.472], [1.554, 6.42, 7.472], [1.637, 0.897, 7.472], [1.643, 2.758, 8.051], [4.831, 2.758, 8.051], [1.548, 8.281, 8.052], [4.737, 8.281, 8.052], [3.143, 5.518, 8.145], [6.331, 5.518, 8.145], [0.048, -0.005, 8.145], [3.237, -0.005, 8.145], [1.429, 8.24, 9.97], [4.953, 2.718, 9.969], [1.764, 2.717, 9.969], [4.617, 8.24, 9.97], [3.085, 5.58, 10.153], [6.274, 5.58, 10.153], [3.296, 0.058, 10.154], [0.107, 0.058, 10.154], [3.367, 3.681, 10.635], [0.179, 3.681, 10.634], [6.202, 9.204, 10.636], [3.014, 9.204, 10.635], [4.92, 0.963, 10.749], [1.732, 0.962, 10.749], [4.65, 6.484, 10.749], [1.461, 6.485, 10.748], [3.593, 3.203, 12.304], [0.405, 3.204, 12.304], [2.788, 8.726, 12.305], [5.975, 8.726, 12.305], [5.284, 1.536, 12.985], [2.093, 1.533, 12.982], [1.098, 7.059, 12.986], [4.286, 7.055, 12.982], [2.473, 10.273, 13.774], [3.905, 4.753, 13.769], [5.66, 10.273, 13.774], [0.717, 4.753, 13.77], [3.791, 1.705, 14.764], [0.604, 1.705, 14.764], [2.589, 7.227, 14.767], [5.777, 7.227, 14.764], [5.479, 3.528, 15.354], [2.29, 3.528, 15.354], [0.903, 9.051, 15.361], [4.09, 9.05, 15.359], [3.977, 0.29, 16.373], [0.788, 0.29, 16.374], [5.592, 5.819, 16.378], [2.404, 5.817, 16.38], [3.937, 3.317, 17.244], [0.749, 3.317, 17.245], [5.63, 8.833, 17.247], [2.444, 8.835, 17.253], [4.021, 7.023, 17.89], [0.836, 7.025, 17.888], [5.546, 1.504, 17.874], [2.358, 1.503, 17.872], [3.986, 4.745, 18.862], [0.8, 4.747, 18.861], [5.582, 10.257, 18.863], [2.395, 10.262, 18.869], [3.979, 1.774, 19.759], [0.796, 1.777, 19.759], [5.591, 7.278, 19.776], [2.4, 7.274, 19.791], [3.991, 9.069, 20.393], [0.802, 9.068, 20.382], [5.579, 3.578, 20.382], [2.391, 3.577, 20.377], [3.987, 0.315, 21.337], [0.793, 0.315, 21.325], [5.589, 5.869, 21.404], [2.391, 5.855, 21.422], [3.998, 3.317, 22.264], [0.808, 3.325, 22.284], [5.571, 8.802, 22.281], [2.378, 8.784, 22.314], [3.999, 7.012, 22.954], [0.79, 7.01, 22.986], [5.593, 1.518, 22.818], [2.38, 1.507, 22.819], [4.06, 4.757, 23.876], [0.886, 4.767, 23.913], [5.562, 10.298, 23.806], [2.293, 10.298, 23.841]]}}], "notes_on_the_results": {"notes": ["the search could add or remove atoms at the chemical potentials given, as if from a reservoir, and the interface energy includes what that gained; had the two crystals been their only source, with pure elements left over, the same cells would give 2.06 J/m², or less if those elements reacted in turn"]}, "run_times": ["structure search with the learned potential PET-MAD, 2 runs (164 to 221 atoms): 788 to 836 s each on 16 vCPUs (AMD EPYC, Intel Xeon).", "r²SCAN relaxation in our DFT code (221 atoms): 496 s on 16 vCPUs (AMD EPYC).", "r²SCAN single point in our DFT code (221 atoms): 1,126 s on 16 vCPUs (AMD EPYC)."]}